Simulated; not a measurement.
{"formula": "AgIrO4", "space_group": "P-1", "property": "altermagnetism and spin splitting", "method": {"name": "r²SCAN", "program": "dft", "known_error": "Its classing of a given order agreed with a second analysis for all 137 antiferromagnets in our tests, so it is as sure as the calculated order and structure."}, "notes": ["These values belong to the calculated collinear order, which may well not be the real one, and another order would have others.", "In the calculated order, spins are opposed in all of the Ir–Ir pairs at 3.03 Å and in none at 3.10 Å. The real crystal's pattern can be another.", "The values leave out spin–orbit coupling.", "The remaining notes are on the crystal's structure and ground state.", "Without a U, r²SCAN can turn an insulating oxide or halide with moments into a metal.", "r²SCAN can give a metal moments that are too large, or that the real one lacks, and can choose the wrong order."], "caution": "The crystal's structure or ground state is in some doubt; see the notes after the results.", "values": {"is_altermagnet": false, "largest_spin_moment_within_a_sphere_μB": 0.3}, "structure": {"cell": {"a": 5.126, "b": 5.299, "c": 6.245, "alpha": 67.43, "beta": 74.26, "gamma": 86.25}, "sites": [["Ag", "2i", 0.1548, 0.3569, 0.3083], ["Ir", "2i", 0.2901, 0.0808, 0.8493], ["O", "2i", 0.0153, 0.1464, 0.1131], ["O", "2i", 0.2173, 0.4013, 0.6301], ["O", "2i", 0.4151, 0.7649, 0.0827], ["O", "2i", 0.439, 0.9895, 0.4154]], "relaxed_in": "r²SCAN", "starting_structure": "a calculated one from the Alexandria database"}, "ground_state": {"method": "r²SCAN", "program": "dft", "energy_above_hull_meV_per_atom": 93, "magnetic_order": "antiferromagnetic", "kind_of_order_is_decided_in_this_method": false}, "notes_on_the_results": {"notes": ["It isn't an altermagnet, since a translation takes one spin's atoms to the other's, which makes the two spins' bands the same at every k-point. None of the orders that were searched is one.", "The remaining notes are on the crystal's structure and ground state.", "The magnetic order is undecided, since the lowest states are too close to rank with confidence.", "Spin–orbit coupling takes the ground state's largest spin moment from 0.29 to 0.20 μB."]}}